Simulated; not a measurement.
{"formula": "Ta4Cr", "space_group": "I4/m", "property": "relaxed structure and formation energy", "method": {"name": "r²SCAN", "program": "dft", "known_error": "On alloys and other crystals with few anions or none in our tests, it missed measured formation enthalpies by 0.05 eV per atom and volumes by 1.5% on average. Its competing phases and elements may have used any of our builds. Put on one zero, their energies agreed within 0.13 meV per atom in nine of ten, but about one magnetic run in fifty ended in another state."}, "notes": ["A learned potential took the relaxation's first steps, and DFT finished it. No distortion of lower symmetry was looked for, except any that an order of spins or orbitals brings, so the crystal may be unstable against one.", "The values with spin–orbit coupling rest on a further run, with no atom moved. All the others leave it out.", "The hull is built from a list of measured and predicted phases of these elements, in the same method. Most of those were relaxed by a learned potential and then loosely by DFT, which in a few left the potential's cell as it was.", "In our tests the cohesive energies of 22 transition metals missed by 0.4 eV per atom on average, and a compound carries its elements' errors in proportion.", "The states at the Fermi level are averaged over about 0.1 eV.", "The formation energy is relative to bcc Ta and antiferromagnetic bcc Cr.", "Our list of phases has no other structure of this formula, so none was compared.", "r²SCAN puts the magnetic metals Cr, Fe and Co too low in energy beside many of their compounds, so one that has been made can seem unstable, most of all where that element is among its competing phases. In our tests, the formation energies of CoSb, Co₂P, Zr₂Co, HfCo₂, FeGe, FeSi and Cr₃Si lay about 0.1 to 0.2 eV per atom above measured ones, but those of Pt's alloys with Cr or Fe (CrPt₃, FePt, FePt₃ and Fe₃Pt) lay about as far below."], "values": {"formation_energy_eV_per_atom": 0.061, "energy_above_hull_meV_per_atom": 69, "cohesive_energy_eV_per_atom": 7.0, "band_gap_eV": 0.0, "states_at_fermi_level_per_eV_per_atom": 1.05, "unenhanced_sommerfeld_coefficient_mJ_per_K2_per_mol_of_atoms": 2.47, "density_g_per_cm3": 15.34, "volume_Å3_per_atom": 16.79, "magnetic_order": "none", "formation_energy_with_spin_orbit_eV_per_atom": 0.053, "band_gap_with_spin_orbit_eV": 0.0, "states_at_fermi_level_with_spin_orbit_per_eV_per_atom": 1.06, "dimensions_of_bonding": 3, "is_polar": false, "nearest_neighbours_Å": {"Ta–Cr": 2.69}, "neighbours": {"Ta": "3 Cr (2 at 2.69 and 1 at 3.37 Å) and 11 Ta at 2.87 to 3.39 Å", "Cr": "12 Ta (8 at 2.69 and 4 at 3.37 Å) and 2 Cr at 3.17 Å"}, "lowest_mixture_of_other_formulas": [{"formula": "Ta", "space_group": "P-42_1m", "share_of_atoms": 0.8, "formation_energy_eV_per_atom": -0.01, "lies_below_the_elements_reference": true, "structure_is_from": "the Materials Project"}, {"formula": "Cr", "share_of_atoms": 0.2}], "energy_above_that_mixture_meV_per_atom": 69}, "structure": {"cell": {"a": 7.273, "c": 3.175}, "sites": [["Ta", "8h", 0.2151, 0.4107, 0], ["Cr", "2a", 0, 0, 0]], "relaxed_in": "r²SCAN", "before_relaxation": {"source": "a calculated one from the Alexandria database", "space_group": "I4/m", "cell": {"a": 7.3, "c": 3.192}, "sites": [["Ta", "8h", 0.214, 0.4101, 0], ["Cr", "2a", 0, 0, 0]]}}, "notes_on_the_results": {"notes": ["The relaxed crystal is itself among the listed phases, one from Alexandria.", "No lower state came from starting with parallel or opposed spins."]}, "run_times": {"relaxation_and_ground_state": ["The learned potential PET-OMat, first guess at the structure, which DFT may not use (5 atoms): 6 s on 4 vCPUs (AMD EPYC).", "r²SCAN single point, 8 runs (5 atoms): from 7 s (648 k-points, light settings) to 14 s (648 k-points, spin-polarised, light settings) on 4 vCPUs (AMD EPYC), summing to 80 s.", "r²SCAN single point, 8 runs (spin-polarised, light settings): from 7 s (10 atoms, 324 k-points) to 57 s (20 atoms, 192 k-points) on 16 vCPUs (AMD EPYC), summing to 3.4 min.", "r²SCAN relaxation (5 atoms, 648 k-points, 6 steps): 14 s on 4 vCPUs (AMD EPYC).", "r²SCAN relaxation (5 atoms, 1,029 k-points, 4 steps): 8 s on 16 vCPUs (AMD EPYC).", "r²SCAN single point with band energies (5 atoms, 648 k-points, bands at 409 k-points): 15 s on 4 vCPUs (AMD EPYC).", "r²SCAN single point with density of states (5 atoms, 192 k-points, 1,536-point k-mesh for the density of states): 12 s on 4 vCPUs (AMD EPYC).", "r²SCAN+SOC single point with density of states (5 atoms, 192 k-points, 1,536-point k-mesh for the density of states): 11 s on 16 vCPUs (AMD EPYC).", "Together these used 68 vCPU-minutes."]}}